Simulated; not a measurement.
{"formula": "BaErAgS3", "space_group": "C2/m", "property": "band gap under pressure", "method": {"name": "r²SCAN, from cells of slightly less and more volume with the shape and atoms relaxed, at 0 K", "program": "our DFT code", "known_error": "In our tests of r²SCAN on nine mostly stiff crystals without moments, the gap's dE/d ln V was on average 1.0 eV from the measured one and its dE/dP 7 meV per GPa, though a soft crystal's error per GPa can be many times that; none of those tests used our PAW files with 4f in the core."}, "notes": ["With 4f held in the core, the band edges are those of the other electrons, and the real crystal may have a 4f level between them.", "The remaining notes are on the crystal's structure and ground state.", "Er is calculated as trivalent, with its 4f electrons held in the core, so their moment and levels are left out. Its PAW file is pslibrary's, regenerated with an added f projector that was set by agreement with VASP.", "r²SCAN puts Cu's and Ag's filled d levels too high, so such a compound's gap is typically 0.6 to 1.1 eV too narrow, and can close."], "values": {"gap_slope_with_pressure_meV_per_GPa": -47.2, "gap_slope_with_log_volume_eV": 2.95, "least_direct_gap_slope_with_log_volume_eV": 2.87, "hydrostatic_bulk_modulus_GPa": 62.5}, "structure": {"cell": {"a": 17.442, "b": 4.03, "c": 8.553, "beta": 102.87}, "sites": [["Ag", "4i", 0.0188, 0, 0.7104], ["Ba", "4i", 0.3642, 0, 0.9296], ["Er", "4i", 0.3363, 0, 0.4198], ["S", "2a", 0, 0, 0], ["S", "2d", 0, 0.5, 0.5], ["S", "4i", 0.1748, 0, 0.3707], ["S", "4i", 0.1763, 0, 0.7997]], "relaxed_in": "r²SCAN", "starting_structure": "a measured one from the Crystallography Open Database"}, "ground_state": {"method": "r²SCAN", "program": "our DFT code", "energy_above_hull_meV_per_atom": 11, "band_gap_eV": 1.26, "magnetic_order_without_4f_moments": "none"}, "notes_on_the_results": {"notes": ["With 2% less and more volume (steps of 0.02 in ln V), and the shape and atoms relaxed, the pressure changes by +1.31 and −1.19 GPa, which is a bulk modulus of 62.5 GPa. Each 1% of volume changes a by 0.36%, b by 0.32% and c by 0.32%, and the angles too.", "The r²SCAN gap changes by −61 meV when squeezed and by +57 meV when stretched, so dE/d ln V is 2.95 eV and dE/dP is −47.2 meV per GPa.", "The least direct gap changes by −59 meV when squeezed and by +56 meV when stretched, so its dE/d ln V is 2.87 eV and its dE/dP is −46.0 meV per GPa."]}, "run_times": {"this_property": ["Our DFT code, r²SCAN relaxation in a fixed cell, 7 runs (12 atoms, 162 k-points): from 10 s (1 step) to 27 s (4 steps) on 16 vCPUs (AMD EPYC), summing to 2.3 min.", "Our DFT code, r²SCAN single point with band energies, 3 runs (12 atoms, 36 k-points, bands at 45 k-points): 17 to 20 s each on 4 vCPUs (AMD EPYC), summing to 56 s.", "Together these used 40 vCPU-minutes."]}}